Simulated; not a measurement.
{"material": "Zn(0001) on Li-ended LiAlO₂(101) (γ-LiAlO₂ structure)", "family": "metal films on oxides and halides", "design": {"metal": "Zn(0001)", "substrate": "LiAlO2(101):Li"}, "interface": "Zn(0001) on Li-ended LiAlO₂(101) (γ-LiAlO₂ structure)", "metal_structure": "hcp", "model": "A clean film on a clean face, at 0 K. It is strained to a common cell with at least six of its atoms to a layer, and never to a smaller one or a multiple of that, even where the two lattices match, so it usually meets the face at many different sites. The work of adhesion is the work to part them, or twice the metal's surface energy if that is less. The contact angle follows from it by the Young–Dupré equation.", "method": "r²SCAN+rVV10 with PAW at 450 eV, in the DFT code. The learned potential PET-MAD searched for the face's reconstruction and the film's placing, and DFT relaxed the lowest that it found, with the ceramic's lower half held and the film's outer layers rigid. There is no dipole correction. Each material's crystal and surface energy, and an insulator's band edges, were calculated once beforehand, and aren't among this design's timed runs.", "check_against_measurements": {"summary": "The work of adhesion was compared with published wetting, mostly read at second hand (Harding 1970, Ogino 1973, Li 1992, Gladkikh 2015, and others). Nearly all is of liquid drops, whose works were divided by 0.78, the median ratio of the liquids' measured tensions to the calculated surface energies. On 46 pairs, changes were 0.73 J/m² off, against 0.84 for predicting none, but changes of substrate alone were no better than predicting none, and Fe, Co and Ni on silica came out about 1 J/m² too low. So the least change is supported only for a change of metal. A single contact angle, fitted to all pairs, does better, at 0.60. Pairs that reacted in the laboratory were left out, though some are allowed here, such as Ti on MgO. The angle was not scored, and the height and the barrier are unchecked. Three pairs that were found later, on Y₂O₃ and BaTiO₃, were missed by 0.4 to 0.6 J/m², and leave those figures nearly as they are. Only 16 of the listed crystals were compared, so the rest are unchecked, as are films of Sb, Bi and compounds.", "properties": {"work of adhesion": {"bar": "missed, with an error in a change of 0.73 J/m² where at most 0.45 was allowed, and 73% of signs right where 80% were needed", "least_change_taken_as_resolved": "0.8 J/m²"}}, "failed": {"a work of adhesion's change between two substrates": "an error in a change of 0.68 J/m², against a bar of 0.45 and 0.60 for predicting no change"}}, "warnings": ["This face's ending names its highest atoms, or an ionic crystal's highest cation, which needn't make up its whole outer plane."], "work_of_adhesion_J_per_m2": 0.54, "work_to_part_J_per_m2": 0.54, "work_to_part_before_sides_relax_J_per_m2": 0.86, "work_to_part_by_PET_MAD_J_per_m2": 0.43, "given_back_as_sides_relax_J_per_m2": {"film": 0.23, "ceramic": 0.09}, "contact_angle_degrees": 94, "metal_surface_energy_J_per_m2": 0.58, "ceramic_surface_energy_mean_of_both_faces_J_per_m2": 1.73, "first_layer_above_highest_ceramic_atom_angstrom": 1.95, "first_layer_to_nearest_ceramic_atom": {"Zn–O": {"least_angstrom": 2.07, "mean_angstrom": 3.38, "film_atoms": 14, "film_atoms_near_the_least": 3, "near_means_within_angstrom": 0.35}, "Zn–Al": {"least_angstrom": 3.27, "mean_angstrom": 4.44, "film_atoms": 14, "film_atoms_near_the_least": 2, "near_means_within_angstrom": 0.35}, "Zn–Li": {"least_angstrom": 2.46, "mean_angstrom": 3.12, "film_atoms": 14, "film_atoms_near_the_least": 4, "near_means_within_angstrom": 0.35}}, "in_the_top_angstrom_of_a_cell_of_the_bare_face": "2 Li and 2 O", "area_angstrom2": 83.1, "film_principal_strains": [0.0456, -0.0431], "angle_as_laid_between_film_shortest_in_plane_bond_and_face_shortest_repeat_degrees": 0.0, "k_mesh": [5, 2, 1], "electron_barrier_with_HSE06_edges_eV": 2.4, "ceramic_HSE06_gap_on_its_mesh_eV": 6.59, "barrier_range_over_the_middle_atoms_eV": 0.58, "barrier_definition": "The bulk's HSE06 conduction edge, lined up on the electrostatic potential at the slab's middle atoms, less the slab's r²SCAN+rVV10 Fermi level. The range is the span of those atoms' line-ups. That span is between single sites of a thin, relaxed slab, and isn't the mean's error. In 173 test designs the innermost atoms alone moved the mean by at most about 0.25 eV.", "bulk_HSE06_and_r2SCAN_edges_seconds_on_16_CPUs": 29, "crystals": ["LiAlO₂ is indexed in P41212, with a = 5.143 Å, c = 6.233 Å, as DFT relaxed it. It started from the Crystallography Open Database's entry 4002659, which PET-MAD relaxed first."], "structure_relaxed_by_PET_MAD": {"cell_angstrom": [[0.0, 5.143, 0.0], [-16.161, 0.0, 0.0], [0.0, 0.0, 32.009]], "elements": ["O", "O", "Al", "Al", "O", "O", "O", "O", "Al", "Al", "Al", "Al", "O", "O", "O", "O", "Al", "Al", "O", "O", "Li", "Li", "O", "O", "Li", "Li", "Li", "Li", "O", "O", "Li", "Li", "O", "O", "Al", "Al", "O", "O", "O", "O", "Al", "Al", "Al", "Al", "O", "O", "O", "O", "Al", "Al", "O", "O", "Li", "Li", "O", "O", "Li", "Li", "Li", "Li", "O", "O", "Li", "Li", "O", "O", "Al", "Al", "O", "O", "O", "O", "Al", "Al", "Al", "Al", "O", "O", "O", "O", "Al", "Al", "O", "O", "Li", "Li", "O", "O", "Li", "Li", "Li", "Li", "O", "O", "Li", "Li", "Zn", "Zn", "Zn", "Zn", "Zn", "Zn", "Zn", "Zn", "Zn", "Zn", "Zn", "Zn", "Zn", "Zn", "Zn", "Zn", "Zn", "Zn", "Zn", "Zn", "Zn", "Zn", "Zn", "Zn", "Zn", "Zn", "Zn", "Zn", "Zn", "Zn", "Zn", "Zn", "Zn", "Zn", "Zn", "Zn", "Zn", "Zn", "Zn", "Zn", "Zn", "Zn", "Zn", "Zn", "Zn", "Zn", "Zn", "Zn", "Zn", "Zn", "Zn", "Zn", "Zn", "Zn", "Zn", "Zn"], "positions_angstrom": [[-4.962, 1.299, 5.5], [-13.043, 1.299, 5.5], [-6.441, 0.74, 6.029], [-14.522, 0.74, 6.029], [-7.016, 4.312, 5.919], [-15.097, 4.312, 5.919], [-2.26, 0.896, 6.5], [-10.341, 0.896, 6.5], [-2.227, 4.379, 6.811], [-10.308, 4.379, 6.811], [-3.824, 1.706, 6.714], [-11.905, 1.706, 6.714], [-3.62, 3.436, 6.876], [-11.701, 3.436, 6.876], [-7.287, 1.692, 7.191], [-15.368, 1.692, 7.191], [-7.358, 3.442, 7.348], [-15.438, 3.442, 7.348], [-0.974, 3.696, 7.739], [-9.054, 3.696, 7.739], [-1.046, 1.598, 7.747], [-9.127, 1.598, 7.747], [-4.386, 1.087, 8.312], [-12.467, 1.087, 8.312], [-4.598, 4.178, 8.351], [-12.678, 4.178, 8.351], [-6.155, 1.641, 8.861], [-14.236, 1.641, 8.861], [-6.369, 3.68, 8.8], [-14.45, 3.68, 8.8], [-1.721, 3.531, 9.482], [-9.802, 3.531, 9.482], [-1.756, 1.491, 9.534], [-9.837, 1.491, 9.534], [-3.392, 0.911, 9.764], [-11.473, 0.911, 9.764], [-3.394, 4.293, 9.971], [-11.474, 4.293, 9.971], [-7.113, 0.866, 10.343], [-15.194, 0.866, 10.343], [-6.919, 4.253, 10.374], [-14.999, 4.253, 10.374], [-0.527, 1.671, 10.778], [-8.608, 1.671, 10.778], [-0.321, 3.424, 10.824], [-8.402, 3.424, 10.824], [-4.084, 1.718, 11.161], [-12.164, 1.718, 11.161], [-4.077, 3.472, 11.372], [-12.158, 3.472, 11.372], [-5.699, 4.073, 11.638], [-13.788, 4.065, 11.644], [-5.739, 0.965, 11.793], [-13.806, 0.952, 11.814], [-1.07, 1.093, 12.366], [-9.175, 1.071, 12.336], [-1.254, 4.191, 12.349], [-9.335, 4.169, 12.344], [-2.912, 1.604, 12.806], [-10.956, 1.601, 12.804], [-3.051, 3.666, 12.799], [-11.164, 3.651, 12.815], [-6.5, 3.516, 13.28], [-14.594, 3.466, 13.236], [-6.53, 1.523, 13.437], [-14.58, 1.504, 13.522], [-0.061, 0.929, 13.794], [-8.132, 0.877, 13.748], [0.044, 4.314, 14.046], [-8.122, 4.259, 13.956], [-3.84, 0.875, 14.363], [-11.891, 0.866, 14.368], [-3.602, 4.251, 14.369], [-11.664, 4.242, 14.391], [-5.36, 1.691, 14.766], [-13.356, 1.717, 14.792], [-5.098, 3.445, 14.8], [-13.191, 3.471, 14.848], [-0.738, 1.722, 15.236], [-8.866, 1.65, 15.169], [-0.734, 3.496, 15.452], [-8.806, 3.417, 15.366], [-2.339, 4.13, 15.572], [-10.412, 4.073, 15.582], [-2.442, 0.932, 15.758], [-10.489, 0.886, 15.759], [-6.089, 1.116, 16.219], [-14.02, 1.157, 16.319], [-6.02, 4.465, 16.076], [-14.474, 4.632, 15.518], [-6.479, 2.48, 17.311], [-14.241, 2.881, 17.015], [-7.752, 3.828, 16.72], [-15.762, 3.989, 16.708], [-7.866, 0.65, 16.582], [-15.884, 0.875, 16.767], [-27.155, 7.452, 19.125], [-27.162, 4.866, 19.08], [-24.878, 6.376, 19.401], [-22.625, 7.828, 19.805], [-24.78, 3.794, 18.57], [-22.608, 5.238, 19.418], [-20.297, 6.64, 19.341], [-18.011, 7.995, 19.404], [-20.32, 4.064, 19.353], [-17.975, 5.432, 19.412], [-15.58, 6.775, 19.541], [-15.806, 4.163, 18.751], [-29.455, 5.925, 18.351], [-29.473, 3.305, 19.385], [-28.133, 6.292, 21.748], [-28.11, 3.741, 21.59], [-25.853, 5.112, 21.666], [-23.556, 6.526, 21.858], [-25.836, 7.701, 21.713], [-23.549, 3.985, 21.835], [-21.164, 5.486, 21.765], [-18.822, 6.906, 21.798], [-21.118, 8.062, 21.894], [-18.84, 4.341, 21.783], [-16.496, 5.847, 21.892], [-16.51, 8.451, 21.666], [-30.405, 4.919, 21.133], [-30.385, 7.426, 21.843], [-27.304, 7.541, 24.139], [-27.304, 4.97, 24.139], [-24.996, 6.439, 24.139], [-22.687, 7.909, 24.139], [-24.996, 3.868, 24.139], [-22.687, 5.337, 24.139], [-20.378, 6.807, 24.139], [-18.069, 8.276, 24.139], [-20.378, 4.235, 24.139], [-18.069, 5.705, 24.139], [-15.761, 7.174, 24.139], [-15.761, 4.603, 24.139], [-29.613, 6.072, 24.139], [-29.613, 3.501, 24.139], [-28.074, 6.194, 26.509], [-28.074, 3.623, 26.509], [-25.765, 5.092, 26.509], [-23.456, 6.562, 26.509], [-25.765, 7.664, 26.509], [-23.456, 3.99, 26.509], [-21.148, 5.46, 26.509], [-18.839, 6.929, 26.509], [-21.148, 8.031, 26.509], [-18.839, 4.358, 26.509], [-16.53, 5.827, 26.509], [-16.53, 8.398, 26.509], [-30.383, 4.725, 26.509], [-30.383, 7.296, 26.509]]}, "structure_relaxed_by_DFT": {"cell_angstrom": [[0.0, 5.143, 0.0], [-16.161, 0.0, 0.0], [0.0, 0.0, 32.009]], "elements": ["O", "O", "Al", "Al", "O", "O", "O", "O", "Al", "Al", "Al", "Al", "O", "O", "O", "O", "Al", "Al", "O", "O", "Li", "Li", "O", "O", "Li", "Li", "Li", "Li", "O", "O", "Li", "Li", "O", "O", "Al", "Al", "O", "O", "O", "O", "Al", "Al", "Al", "Al", "O", "O", "O", "O", "Al", "Al", "O", "O", "Li", "Li", "O", "O", "Li", "Li", "Li", "Li", "O", "O", "Li", "Li", "O", "O", "Al", "Al", "O", "O", "O", "O", "Al", "Al", "Al", "Al", "O", "O", "O", "O", "Al", "Al", "O", "O", "Li", "Li", "O", "O", "Li", "Li", "Li", "Li", "O", "O", "Li", "Li", "Zn", "Zn", "Zn", "Zn", "Zn", "Zn", "Zn", "Zn", "Zn", "Zn", "Zn", "Zn", "Zn", "Zn", "Zn", "Zn", "Zn", "Zn", "Zn", "Zn", "Zn", "Zn", "Zn", "Zn", "Zn", "Zn", "Zn", "Zn", "Zn", "Zn", "Zn", "Zn", "Zn", "Zn", "Zn", "Zn", "Zn", "Zn", "Zn", "Zn", "Zn", "Zn", "Zn", "Zn", "Zn", "Zn", "Zn", "Zn", "Zn", "Zn", "Zn", "Zn", "Zn", "Zn", "Zn", "Zn"], "positions_angstrom": [[-4.962, 1.299, 5.5], [-13.043, 1.299, 5.5], [-6.441, 0.74, 6.029], [-14.522, 0.74, 6.029], [-7.016, 4.312, 5.919], [-15.097, 4.312, 5.919], [-2.26, 0.896, 6.5], [-10.341, 0.896, 6.5], [-2.227, 4.379, 6.811], [-10.308, 4.379, 6.811], [-3.824, 1.706, 6.714], [-11.905, 1.706, 6.714], [-3.62, 3.436, 6.876], [-11.701, 3.436, 6.876], [-7.287, 1.692, 7.191], [-15.368, 1.692, 7.191], [-7.358, 3.442, 7.348], [-15.438, 3.442, 7.348], [-0.974, 3.696, 7.739], [-9.054, 3.696, 7.739], [-1.046, 1.598, 7.747], [-9.127, 1.598, 7.747], [-4.386, 1.087, 8.312], [-12.467, 1.087, 8.312], [-4.598, 4.178, 8.351], [-12.678, 4.178, 8.351], [-6.155, 1.641, 8.861], [-14.236, 1.641, 8.861], [-6.369, 3.68, 8.8], [-14.45, 3.68, 8.8], [-1.721, 3.531, 9.482], [-9.802, 3.531, 9.482], [-1.756, 1.491, 9.534], [-9.837, 1.491, 9.534], [-3.392, 0.911, 9.764], [-11.473, 0.911, 9.764], [-3.394, 4.293, 9.971], [-11.474, 4.293, 9.971], [-7.113, 0.866, 10.343], [-15.194, 0.866, 10.343], [-6.919, 4.253, 10.374], [-14.999, 4.253, 10.374], [-0.527, 1.671, 10.778], [-8.608, 1.671, 10.778], [-0.321, 3.424, 10.824], [-8.402, 3.424, 10.824], [-4.084, 1.718, 11.161], [-12.164, 1.718, 11.161], [-4.077, 3.472, 11.372], [-12.158, 3.472, 11.372], [-5.698, 4.076, 11.63], [-13.786, 4.067, 11.636], [-5.736, 0.963, 11.799], [-13.803, 0.951, 11.828], [-1.078, 1.092, 12.357], [-9.185, 1.066, 12.326], [-1.248, 4.182, 12.374], [-9.339, 4.17, 12.356], [-2.912, 1.61, 12.812], [-10.957, 1.615, 12.818], [-3.052, 3.66, 12.796], [-11.161, 3.656, 12.809], [-6.508, 3.518, 13.278], [-14.594, 3.476, 13.241], [-6.547, 1.534, 13.411], [-14.59, 1.515, 13.51], [-0.069, 0.938, 13.791], [-8.144, 0.884, 13.746], [0.035, 4.321, 14.037], [-8.133, 4.264, 13.954], [-3.853, 0.871, 14.338], [-11.901, 0.88, 14.352], [-3.609, 4.248, 14.366], [-11.676, 4.256, 14.383], [-5.372, 1.684, 14.743], [-13.367, 1.728, 14.789], [-5.107, 3.439, 14.784], [-13.202, 3.481, 14.818], [-0.747, 1.73, 15.23], [-8.89, 1.654, 15.157], [-0.738, 3.506, 15.451], [-8.833, 3.42, 15.364], [-2.343, 4.14, 15.563], [-10.43, 4.088, 15.576], [-2.458, 0.939, 15.743], [-10.516, 0.892, 15.774], [-6.12, 1.098, 16.175], [-14.017, 1.17, 16.315], [-6.046, 4.45, 16.062], [-14.459, 4.637, 15.538], [-6.523, 2.466, 17.251], [-14.247, 2.882, 17.03], [-7.784, 3.825, 16.715], [-15.765, 3.994, 16.703], [-7.888, 0.632, 16.566], [-15.893, 0.884, 16.747], [-27.196, 7.487, 19.147], [-27.182, 4.91, 19.14], [-24.901, 6.395, 19.36], [-22.617, 7.868, 19.695], [-24.799, 3.822, 18.602], [-22.61, 5.285, 19.401], [-20.303, 6.693, 19.314], [-18.001, 8.063, 19.348], [-20.317, 4.118, 19.309], [-17.971, 5.504, 19.356], [-15.579, 6.806, 19.514], [-15.782, 4.24, 18.757], [-29.51, 5.918, 18.44], [-29.538, 3.4, 19.421], [-28.077, 6.239, 21.639], [-28.048, 3.673, 21.559], [-25.787, 5.108, 21.625], [-23.492, 6.545, 21.754], [-25.771, 7.686, 21.635], [-23.487, 4.004, 21.729], [-21.138, 5.467, 21.697], [-18.821, 6.903, 21.69], [-21.099, 8.042, 21.755], [-18.824, 4.333, 21.665], [-16.538, 5.827, 21.761], [-16.498, 8.416, 21.602], [-30.385, 4.802, 21.564], [-30.354, 7.354, 21.73], [-27.29, 7.528, 23.997], [-27.29, 4.957, 23.997], [-24.981, 6.426, 23.997], [-22.672, 7.896, 23.997], [-24.981, 3.855, 23.997], [-22.672, 5.324, 23.997], [-20.363, 6.794, 23.997], [-18.055, 8.263, 23.997], [-20.363, 4.222, 23.997], [-18.055, 5.692, 23.997], [-15.746, 7.161, 23.997], [-15.746, 4.59, 23.997], [-29.598, 6.059, 23.997], [-29.598, 3.488, 23.997], [-28.059, 6.181, 26.367], [-28.059, 3.61, 26.367], [-25.75, 5.079, 26.367], [-23.442, 6.549, 26.367], [-25.75, 7.651, 26.367], [-23.442, 3.977, 26.367], [-21.133, 5.447, 26.367], [-18.824, 6.916, 26.367], [-21.133, 8.018, 26.367], [-18.824, 4.345, 26.367], [-16.516, 5.814, 26.367], [-16.516, 8.385, 26.367], [-30.368, 4.712, 26.367], [-30.368, 7.283, 26.367]]}, "run_times": ["search of a film's placings with PET-MAD (152 atoms): 133 s on 16 vCPUs (AMD EPYC).", "r²SCAN+rVV10 relaxation of a slab, 5 runs (56 to 152 atoms): 62 to 453 s each on 16 vCPUs (AMD EPYC).", "r²SCAN+rVV10 levels of a slab (152 atoms): 123 s on 16 vCPUs (AMD EPYC)."]}